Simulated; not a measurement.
{"property": "adsorption energy", "adsorbate": "H2O2", "adsorbate_name": "hydrogen peroxide", "adsorbate_formula": "H2O2", "surface": "bare RuAl(110)", "series": ["Adsorption of oxidants on bare RuAl(110), changing the oxidant", "Adsorption of H2O2 on bare silicides and aluminides, changing the compound"], "definition": "The energy of the slab with one adsorbate, less those of the relaxed clean slab and the free adsorbate, so that a negative one means binding. It has no zero-point, thermal or spin–orbit term.", "method": "Plane-wave PAW DFT, with a dipole correction and Gaussian smearing of 0.2 eV, extrapolated to none. r²SCAN+rVV10 relaxed the slabs at a cutoff of 570 eV with a shifted 2×2 mesh, and their energies are single points with a Γ-centred 3×3 mesh. rev-vdW-DF2, vdW-DF2 and RPBE each relaxed the lowest structure and its references again, with no search of its own (so a looser form may be lower in it) and with the slab scaled to its own lattice, at 510 eV (570 for vdW-DF2). The free adsorbate is in a box, at Γ with 0.01 eV of smearing. The DFT code's cutoffs are the middle of a smooth edge, and its single points have its search for lower electronic states. The slab's runs have no spin, though r²SCAN+rVV10 would lower the clean one's free energy at this smearing by 0.04 eV by making it magnetic, which is probably an artefact.", "slab": "The slab was cut from the bulk crystal, with 4 atomic layers. The lowest 2 are held at the bulk's places. Its cell has 32 Ru and 32 Al, and one adsorbate on one side, which is 1.00 per nm².", "search": "The learned potential PET-MAD with D3 and another learned potential proposed poses from 208 starts and 48 further moves. DFT took a few steps in 12 trials, and went on to relax 5. The search was for the whole molecule, and didn't look for its reactions, whose products may lie much lower. Starts were put in contact, so a barrier may lie between the gas and a structure here.", "known_errors": "Against 16 measured energies of NH₃ and small organic molecules on Cu, Ag, Au and Pt, r²SCAN+rVV10 failed our check. It missed them by 0.22 eV on average (31% of their mean), always binding too strongly, and changes between like cases by 0.22 eV (42%). The other methods' errors in the energies were 11% in rev-vdW-DF2, 34% in vdW-DF2 and 55% in RPBE (4 cases). Against the RPA on its own structures, on Cu, Ru, Mo and TiN, r²SCAN+rVV10 bound molecules more strongly by 0.42 eV on average (44%, in 38 cases), and atoms and radicals by 0.45 eV (12%, in 17). rev-vdW-DF2 did so by 21% and 13%. In 70 random cases, two searches that were at least as thorough as this one differed by over 0.05 eV in five (by up to 1.2 eV, or about 50%), and in a sixth only one of them found a minimum with the molecule whole. So a lower structure is missed in a few per cent or more. In 25 cases, 1.3 to 2 times the area moved the energy by 0.02 eV on average (1%), and 0.19 at most. On ten metallic faces two more held layers moved CO's and O's energies by 0.06 eV on average (2%), and by 0.13 at most.", "adsorption_energy_eV": {"r²SCAN+rVV10": -0.83, "rev-vdW-DF2": -0.72, "vdW-DF2": null, "RPBE": -0.26}, "why_null": {"vdW-DF2": "It didn't keep this form in that functional. It is split into 2 × OH (bonded to the surface's Al and Ru). Within the adsorbate 1 O–O bond opened."}, "agreement": "The 3 functionals agree on the sign. They span 0.57 eV, or 69% of r²SCAN+rVV10's value.", "lower_product_from_another_start": {"about": "So in r²SCAN+rVV10 the whole adsorbate is at best metastable. The barrier to this wasn't calculated and may be high, and other products may lie lower.", "binding": "It is split into 2 × OH (bonded to the surface's Al and Ru). Within the adsorbate 1 O–O bond opened.", "energy_from_the_same_zero_eV": {"r²SCAN+rVV10": -5.42, "rev-vdW-DF2": -4.94, "vdW-DF2": -4.95, "RPBE": -4.04}}, "log10_of_the_desorption_rate_per_s": {"about": "Only an estimate, which takes the binding energy for the barrier. Its prefactor of 1e15 per second is assumed, and could be off by two or three powers of ten. Each 0.1 eV of error in the energy is about another, and r²SCAN+rVV10 mostly binds too strongly, so the true rate is probably higher, and may lie outside the range. A reaction may come first.", "150 °C": {"r²SCAN+rVV10": 5, "range_over_the_functionals": [5, 12]}, "300 °C": {"r²SCAN+rVV10": 8, "range_over_the_functionals": [8, 13]}}, "in_r²SCAN+rVV10": {"geometry": {"about": "A bond here is a distance within 0.4 Å of the sum of two covalent radii, or 0.3 Å with H.", "binding": "1 of its O is bonded to 1 Ru of the surface.", "bonds_to_the_surface": {"adsorbate O (which had bonds to 1 H and 1 O) to surface Ru": {"ang": [2.22], "bond_index_ICOBI": [0.23]}}, "height_of_its_lowest_O_over_the_outermost_Al_and_Ru_ang": 2.33, "its_most_changed_bonds_free_and_adsorbed_ang": {"O–O": [[1.451, 1.475]], "O–H": [[0.965, 0.983], [0.966, 0.969]]}, "angles_free_and_adsorbed_deg": {"at its bonded O": [[100.2], [100.8]]}, "largest_move_in_the_slab_but_for_H_ang": {"Ru": 0.11}, "shortest_distance_to_its_periodic_images_ang": 8.77}, "parts_of_the_energy_eV": {"straining_the_slab": 0.05, "straining_the_adsorbate": 0.02, "joining_the_two_in_those_shapes": -0.9}, "rVV10's_term_within_the_whole_eV": -0.17, "bader_charges_e": {"net_on_the_adsorbate's_atoms": -0.06, "at_its_closest_bonds_before_and_after": {"adsorbate O (which had bonds to 1 H and 1 O)": [-0.57, -0.64], "surface Ru": [-1.84, -1.61]}}, "dipole_of_the_free_adsorbate_debye": 1.75, "work_function_clean_and_covered_eV": [4.82, 4.81], "d_band_centre_of_the_clean_site_from_the_fermi_level_eV": {"Ru": -0.92}, "vibrations": {"about": "Harmonic and unscaled. The slab is fixed but for atoms bonded to the adsorbate (unless 6.5 or more times as heavy as their partner), so some modes are partly the slab's. The zero-point change is with all of it fixed. The adsorbed list has only modes with over 12% of their kinetic energy on the adsorbate. Modes against the surface are rough, and those under 100 cm⁻¹ aren't listed.", "free_per_cm": [3758, 3757, 1439, 1333, 942, 377], "adsorbed_per_cm": [3704, 3389, 1412, 1256, 767, 500, 309, 278, 202, 148, 124], "change_of_zero_point_energy_on_adsorption_eV": 0.02}, "other_relaxed_structures": [{"binding": "1 of its O is bonded to 1 Ru of the surface.", "closest_bonds": ["adsorbate O (which had bonds to 1 H and 1 O) to surface Ru, 2.24 Å"], "energy_from_the_same_zero_eV": -0.75}, {"binding": "1 of its O is bonded to 1 Al of the surface.", "closest_bonds": ["adsorbate O (which had bonds to 1 H and 1 O) to surface Al, 2.11 Å"], "energy_from_the_same_zero_eV": -0.54}], "structure": {"about": "In Å, from the slab's nearest atom, with z along the outward normal.", "cell_ang": [[11.907, 0.0, 0.0], [-5.954, 8.42, 0.0], [0.0, 0.0, 23.0]], "adsorbate": ["O -1.18 0.06 2.95", "O 0.09 -0.12 2.21", "H -1.77 0.22 2.18", "H 0.59 0.65 2.52"], "nearest_atoms_of_the_slab": ["Ru 0.00 0.00 0.00", "Ru -3.03 0.01 -0.13", "Al -1.51 2.09 -0.12", "Al 1.49 2.10 -0.14", "Al -1.51 -2.09 -0.12", "Al 1.49 -2.11 -0.12", "Ru 3.00 0.00 -0.13", "Al -4.49 2.12 -0.11", "Al -4.48 -2.12 -0.11", "Al -1.48 0.00 -2.19"]}}, "as_the_other_functionals_relaxed_it": {"rev-vdW-DF2": {"lattice_longer_by_percent": 0.5, "bond_from_its_O_to_Ru_ang": 2.21}, "RPBE": {"lattice_longer_by_percent": 1.5, "bond_from_its_O_to_Ru_ang": 2.31}}, "orbital_levels_from_the_vacuum_eV": {"about": "An empty level within 1.2 eV of the vacuum is left out.", "r²SCAN+rVV10": {"free_adsorbate": {"highest_filled": -6.84}}}, "runs_below": "They are those on the slab with its adsorbate, and any that ran out of memory. The references' had like inputs, and are left out with their warnings. The first steps were stopped after six on purpose, which the DFT code can call a failure.", "run_times": ["relaxations with a learned potential, and not DFT (68 atoms): 15 s on one shared H100.", "search for poses with the learned potential PET-MAD-S 1.6.0 and D3 (68 atoms): 851 s on 16 vCPUs (AMD EPYC).", "r²SCAN+rVV10 first steps from several poses in the DFT code, 4 runs (68 atoms): 219 to 348 s each on 8 vCPUs (AMD EPYC, Intel Xeon).", "r²SCAN+rVV10 relaxation, 2 runs (68 atoms): 152 to 251 s each on 8 vCPUs (Intel Xeon).", "r²SCAN+rVV10 forces at displaced structures, for vibrations, in the DFT code (68 atoms): 948 s on 8 vCPUs (AMD EPYC).", "r²SCAN+rVV10 single point, 4 runs (68 atoms): 195 to 408 s each on 8 vCPUs (AMD EPYC).", "rev-vdW-DF2 relaxation, 2 runs (68 atoms): 83 to 100 s each on 8 vCPUs (AMD EPYC, Intel Xeon).", "rev-vdW-DF2 single point, 2 runs (68 atoms): 60 to 61 s each on 8 vCPUs (AMD EPYC, Intel Xeon).", "vdW-DF2 relaxation, 2 runs (68 atoms): 76 to 635 s each on 8 vCPUs (AMD EPYC, Intel Xeon).", "vdW-DF2 single point, 2 runs (68 atoms): 66 to 205 s each on 8 vCPUs (AMD EPYC, Intel Xeon).", "RPBE relaxation, 2 runs (68 atoms): 71 to 116 s each on 8 vCPUs (AMD EPYC, Intel Xeon).", "RPBE single point, 2 runs (68 atoms): 77 to 109 s each on 8 vCPUs (Intel Xeon)."]}